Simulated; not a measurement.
{"formula": "La4As2SeS", "space_group": "Imma", "property": "electric field gradients and quadrupole couplings", "method": {"name": "r²SCAN+rVV10", "program": "dft", "known_error": "In our tests on 74 crystals, 83 quadrupole couplings of various elements lay typically 10% from the measured ones, and within 25% four times in five, though small ones can be far off."}, "notes": ["The gradients are for atoms at rest. Vzz is the tensor's principal value of largest size. A coupling is the size of eQVzz/h, for the isotope's tabulated quadrupole moment Q (Stone, IAEA, INDC(NDS)-0833, 2021). A site's number counts its element's sites in the structure's order."], "caution": "Some of these results are doubtful; see the notes after them.", "structure": {"cell": {"a": 8.588, "b": 8.606, "c": 12.151}, "sites": [["La", "8h", 0, 0.0051, 0.2505], ["La", "8i", 0.2492, 0.25, 0.4974], ["As", "4a", 0, 0, 0], ["As", "4c", 0.25, 0.25, 0.25], ["Se", "4d", 0.25, 0.25, 0.75], ["S", "4b", 0, 0, 0.5]], "relaxed_in": "r²SCAN+rVV10", "starting_structure": "a calculated one from the Alexandria database"}, "values": {"sites": {"La1": {"Vzz_1e21_V_per_m2": 0.84, "asymmetry": 0.2, "isotope": "139La", "quadrupole_coupling_size_MHz": 4.21, "highest_NQR_line_MHz": 0.898}, "La2": {"Vzz_1e21_V_per_m2": -0.99, "asymmetry": 0.74, "isotope": "139La", "quadrupole_coupling_size_MHz": 4.94, "highest_NQR_line_MHz": 0.996}, "As1": {"Vzz_1e21_V_per_m2": -1.14, "asymmetry": 0.08, "Vzz_axis": "at 54° to its shortest bond (to La)", "isotope": "75As", "quadrupole_coupling_size_MHz": 8.6, "highest_NQR_line_MHz": 4.31}, "As2": {"Vzz_1e21_V_per_m2": -1.16, "asymmetry": 0.01, "Vzz_axis": "at 52° to its shortest bond (to La)", "isotope": "75As", "quadrupole_coupling_size_MHz": 8.69, "highest_NQR_line_MHz": 4.34}, "Se": {"Vzz_1e21_V_per_m2": 1.61, "asymmetry": 0.26}, "S": {"Vzz_1e21_V_per_m2": 0.64, "asymmetry": 0.19, "isotope": "33S", "quadrupole_coupling_size_MHz": 1.07, "highest_NQR_line_MHz": 0.538}}}, "ground_state": {"method": "r²SCAN+rVV10", "program": "dft", "energy_above_hull_meV_per_atom": 5, "magnetic_order": "none"}, "notes_on_the_results": {"notes": ["At As1, a coarser mesh of k-points changes the gradient by 9%.", "At As2, a coarser mesh of k-points changes the gradient by 9%.", "By Löwdin's projections, As1's p orbital along the axis of Vzz holds 1.31 electrons, and the two across it 1.32 each on average; As2's p orbital along the axis of Vzz holds 1.31 electrons, and the two across it 1.31 each on average. These counts move charge from anions to cations, so they compare only between sites with like neighbours, and to about 0.03 electron. In our tests an imbalance of under 0.2 electron followed the gradient poorly.", "At La1, La2, Se and S, a coarser mesh of k-points may change the gradient by up to a quarter, or by 0.04 × 10²¹ V/m² where it is small."]}, "run_times": {"this_property": ["r²SCAN+rVV10 single point with electric field gradients, 2 runs (16 atoms): 16 s (192 k-points) and 29 s (432 k-points) on 16 vCPUs (AMD EPYC).", "r²SCAN+rVV10 single point (16 atoms, 192 k-points): 28 s on 16 vCPUs (AMD EPYC).", "Together these used 19 vCPU-minutes."]}}